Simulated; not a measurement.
{"formula": "BaAu4Ge12", "space_group": "Im-3", "property": "orbital make-up of the electronic states", "method": {"name": "r²SCAN, with Löwdin's projections of the states", "program": "our DFT code", "known_error": "In our tests on 61 crystals, our DFT code and VASP agreed within 0.05 eV on a centre and 1 point on a share nine times in ten, but another choice of orbitals often changes a share by 10 to 60% of itself, and typically moves a centre by 0.1 eV, or by 0.3 for an early metal's d and 0.7 for a metal's p."}, "notes": ["Our DFT code projects the states on free atoms' orbitals, made orthogonal by Löwdin's method, and our own script averages over energy, so counts and shares are approximate.", "A shell's centre is the mean energy of the middle 80% of its filled states, over all its element's atoms, and its marks are the means around their 10% and 90% points. Its count includes its share of the bonds, so a formally empty shell has one too.", "Energies are from the Fermi level, and states are counted down to −12 eV, or −17 for Ba 5p, Ge 4s and Ge 4p. A shell may have gaps between its marks, so its centre is a mean and needn't be a level. Weight in a distant band can pull a mark far out, and the centre too.", "Densities of states are of both spins, and are converged to about 5%, except beside narrow peaks and in dips. Those at the Fermi level are averaged over about 0.1 eV, so beside a steep edge they take in its tail.", "The rest of the states lies in shells that aren't named, such as most elements' outer s, or in no orbital, as between the atoms. Most metals' empty p shells aren't projected on, so their neighbours' counts and shares take in part of that weight.", "The empty d shell of Ba is projected on for the shares, and not for the counts.", "The d shell of Ba is wide enough to take in part of the neighbours' states, so its weight at the Fermi level can be too high.", "These states are calculated without spin–orbit coupling, which would split Au 5d and Ba 5p."], "values": {"filled_shells": {"Ba 5p": {"electrons_per_atom": 5.9, "centre_eV": -13.58, "lower_mark_eV": -13.6, "upper_mark_eV": -12.3}, "Au 5d": {"electrons_per_atom": 9.4, "centre_eV": -5.49, "lower_mark_eV": -7.0, "upper_mark_eV": -4.2}, "Ge 4s": {"electrons_per_atom": 1.5, "centre_eV": -8.24, "lower_mark_eV": -11.3, "upper_mark_eV": -2.9}, "Ge 4p": {"electrons_per_atom": 2.7, "centre_eV": -3.2, "lower_mark_eV": -8.4, "upper_mark_eV": -0.5}}, "states_at_the_fermi_level_per_eV_per_atom": 0.24, "mean_states_per_eV_per_atom_in_ranges_from_the_fermi_level": {"−1.5 to 0 eV": 0.46, "−0.3 to 0 eV": 0.36, "0 to 0.3 eV": 0.13, "0 to 1.5 eV": 0.22}, "shares_at_the_fermi_level_percent": {"Ge 4p": 85, "Ge 4s": 5, "Ba 5d": 3, "Au 5d": 2, "the rest": 6}, "states_at_the_fermi_level_per_eV_per_atom_of_its_element": {"Ba 5d": 0.1, "Au 5d": 0.022, "Ge 4s": 0.015, "Ge 4p": 0.28}}, "structure": {"cell": {"a": 8.849}, "sites": [["Ba", "2a", 0, 0, 0], ["Au", "8c", 0.25, 0.25, 0.25], ["Ge", "24g", 0, 0.1469, 0.3608]], "relaxed_in": "r²SCAN", "starting_structure": "a calculated one from the Alexandria database"}, "ground_state": {"method": "r²SCAN", "program": "our DFT code", "energy_above_hull_meV_per_atom": 58, "magnetic_order": "none"}, "notes_on_the_results": {"notes": ["Within 1.5 eV of the Fermi level the density of states, per eV and atom and averaged over about 0.1 eV, is highest (0.54) at −0.85 eV. Within 1.5 eV of the Fermi level it is lowest (0.10) at +0.15 eV."]}, "run_times": {"this_property": ["Our DFT code, r²SCAN single point with density of states, 2 runs (17 atoms, 6×6×6 k-mesh, 11×11×11 k-mesh for the density of states): 38 to 40 s each on 16 vCPUs (Intel Xeon).", "Of these, the runs added for the analysis of the shells (methods run: r²SCAN) used 10 vCPU-minutes.", "Of these, the runs added for the analysis of the Fermi level (methods run: r²SCAN) used 11 vCPU-minutes.", "A calculation may also rest on runs that weren't added for it."]}}